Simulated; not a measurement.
{"formula": "CaCu3O(PO4)3", "space_group": "P2_1/m", "property": "band gap", "method": {"name": "HSE06, without phonons or spin–orbit coupling", "program": "dft", "known_error": "In our tests on nine magnetic oxides of copper, HSE06's gap was always wider than the measured one, by 1.4 eV on average."}, "notes": ["HSE06 can hold up moments and open a false gap in a compound of more than divalent copper that is really a metal.", "Coordinates of k are in the reciprocal axes of the conventional cell.", "The remaining notes are on the crystal's structure and ground state.", "r²SCAN can choose the wrong magnetic order, or give one to a crystal that really has none."], "caution": "The crystal's structure or ground state is in some doubt; see the notes after the results.", "structure": {"cell": {"a": 7.534, "b": 6.098, "c": 10.027, "beta": 101.3}, "sites": [["Ca", "2e", 0.345, 0.25, 0.8086], ["Cu", "2a", 0, 0, 0], ["Cu", "2e", 0.2992, 0.25, 0.2462], ["Cu", "2e", 0.7602, 0.25, 0.4281], ["P", "2e", 0.2283, 0.25, 0.491], ["P", "2e", 0.7065, 0.25, 0.1135], ["P", "2e", 0.762, 0.25, 0.7438], ["O", "2e", 0.0686, 0.25, 0.375], ["O", "2e", 0.1505, 0.25, 0.0834], ["O", "2e", 0.4037, 0.25, 0.4311], ["O", "2e", 0.5372, 0.25, 0.007], ["O", "2e", 0.636, 0.25, 0.25], ["O", "2e", 0.8477, 0.25, 0.6176], ["O", "2e", 0.9165, 0.25, 0.8739], ["O", "4f", 0.1793, 0.5413, 0.8871], ["O", "4f", 0.2368, 0.0563, 0.5935], ["O", "4f", 0.3591, 0.5522, 0.2435]], "relaxed_in": "r²SCAN", "starting_structure": "a calculated one from the Alexandria database"}, "values": {"band_gap_eV": 1.0, "gap_type": "indirect, but nearly direct", "valence_top_at": "zone-boundary point k = (0.5, 0.5, −0.5)", "conduction_bottom_at": "Γ", "least_direct_gap_eV": 1.03, "least_direct_gap_at": "Γ"}, "ground_state": {"method": "r²SCAN", "program": "dft", "energy_above_hull_meV_per_atom": 105, "band_gap_eV": 0.07, "magnetic_order": "antiferromagnetic"}, "notes_on_the_results": {"notes": ["The remaining notes are on the crystal's structure and ground state.", "Started from a learned potential's guess instead, DFT relaxes the crystal into another form, with space group P2_1/m and 11.40 Å³ per atom, which is 13 meV per atom lower, and which the energy above the hull doesn't count.", "Against the structure on which the magnetic orders were first compared, the lowest one's relaxation shifts atoms by up to 0.07 Å."]}, "run_times": {"this_property": ["HSE06 single point with band energies (40 atoms, 18 k-points, bands at 8 k-points, spin-polarised): 5.7 min on 16 vCPUs (AMD EPYC)."]}}